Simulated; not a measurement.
{"formula": "BaSr5As4", "space_group": "C2/m", "property": "relaxed structure and formation energy", "method": {"name": "r²SCAN+rVV10", "program": "dft"}, "notes": ["The hull is built from a list of measured and predicted phases of these elements, in the same method. Most of those were relaxed by a learned potential and then loosely by DFT, which in a few left the potential's cell as it was.", "A label such as Sr1 counts that element's sites, in the structure's order.", "The formation energy is relative to bcc Ba, fcc Sr (ferromagnetic in r²SCAN+rVV10, unlike the real metal; the moments lower that metal by about 8 meV per Sr atom) and grey As.", "Our list of phases has no other structure of this formula, so none was compared."], "caution": "Some of these results are doubtful; see the notes after them.", "values": {"formation_energy_eV_per_atom": -1.282, "energy_above_hull_meV_per_atom": 74, "cohesive_energy_eV_per_atom": 3.7, "band_gap_eV": 0.18, "gap_is_direct": false, "least_direct_gap_eV": 0.4, "density_g_per_cm3": 4.37, "volume_Å3_per_atom": 33.28, "magnetic_order": "none", "dimensions_of_bonding": 3, "is_polar": false, "nearest_neighbours_Å": {"Sr–As": 3.05, "Ba–As": 3.29}, "neighbours": {"Ba": "6 As (4 at 3.29 and 2 at 3.68 Å)", "Sr1": "6 As (4 at 3.24 and 2 at 3.69 Å) and 4 Sr at 3.70 Å", "Sr2": "5 As at 3.08 to 3.57 Å [distorted SrAs₅ trigonal bipyramid]", "Sr3": "5 As at 3.05 to 3.48 Å [distorted SrAs₅ trigonal bipyramid]", "As1": "7 Sr (6 at 3.19 to 3.25 and 1 at 3.69 Å) and 1 Ba at 3.68 Å", "As2": "6 Sr at 3.05 to 3.57 Å and 2 Ba at 3.29 Å"}, "shortest_distances_of_other_pairs_Å": {"Sr–Sr": 3.64, "Ba–Sr": 3.7}, "lowest_mixture_of_other_formulas": [{"formula": "Sr3As2", "space_group": "Pnma", "share_of_atoms": 0.833, "formation_energy_eV_per_atom": -1.357, "structure_is_by_analogy": true}, {"formula": "Ba3As2", "space_group": "I-42d", "share_of_atoms": 0.167, "formation_energy_eV_per_atom": -1.353, "structure_is_by_analogy": true}], "energy_above_that_mixture_meV_per_atom": 74}, "structure": {"cell": {"a": 16.491, "b": 5.185, "c": 7.784, "beta": 90.04}, "sites": [["Ba", "2a", 0, 0, 0], ["Sr", "2c", 0, 0, 0.5], ["Sr", "4i", 0.3397, 0, -0.0129], ["Sr", "4i", 0.3404, 0, 0.5194], ["As", "4i", 0.1896, 0, 0.2497], ["As", "4i", 0.4771, 0, 0.256]], "relaxed_in": "r²SCAN+rVV10", "before_relaxation": {"source": "a calculated one from the Alexandria database", "space_group": "C2/m", "cell": {"a": 17.652, "b": 5.071, "c": 7.908, "beta": 95.08}, "sites": [["Ba", "2a", 0, 0, 0], ["Sr", "2c", 0, 0, 0.5], ["Sr", "4i", 0.3303, 0, 0.0055], ["Sr", "4i", 0.3423, 0, 0.5274], ["As", "4i", 0.1908, 0, 0.2441], ["As", "4i", 0.4679, 0, 0.2611]]}}, "notes_on_the_results": {"notes": ["DFT reaches this structure both by itself and after a learned potential has taken the relaxation's first steps. No distortion of lower symmetry was looked for, except any that an order of spins or orbitals brings, so the crystal may be unstable against one.", "With a gap as narrow as this crystal's, r²SCAN+rVV10 can put the wrong valley lowest, as it does in Ge.", "Through its 6 As, Ba shares faces with 6 Sr, edges with 2 Ba and 4 Sr, and corners with 12 Sr. Through its 6 As, Sr1 shares faces with 2 Ba and 4 Sr, edges with 6 Sr, and corners with 4 Ba and 8 Sr (Sr–As–Sr 108 to 172°). Through its 5 As, Sr2 shares faces with 2 Ba and 1 Sr, edges with 6 Sr, and corners with 1 Ba and 13 Sr (Sr–As–Sr 107 to 172°). Through its 5 As, Sr3 shares faces with 3 Sr, edges with 2 Ba and 4 Sr, and corners with 3 Ba and 11 Sr (Sr–As–Sr 108 to 170°).", "No moments survive from a start with parallel spins.", "The band gap is indirect, from the zone-boundary point k = (1, 0, 0) to a point near k = (1, 0.36, 0). The least direct gap lies at Γ. Here k is in the reciprocal axes of the conventional cell.", "In r²SCAN+rVV10, a gap as narrow as this crystal's is often half the real one, or less."], "on_the_method": {"known_error": "On compounds with a large volume per atom in our tests, it missed measured formation enthalpies by 0.06 eV per atom and volumes by 1.7% on average. Its competing phases and elements may have used any of our builds. Put on one zero, their energies agreed within 0.13 meV per atom in nine of ten, but about one magnetic run in fifty ended in another state."}}, "run_times": {"relaxation_and_ground_state": ["The learned potential PET-MAD, first guess at the structure, which DFT may not use (10 atoms): 11 s on 4 vCPUs (AMD EPYC).", "r²SCAN+rVV10 single point, 4 runs (10 atoms): from 9 s (50 k-points, light settings) to 16 s (30 k-points, spin-polarised) on 4 vCPUs (AMD EPYC), summing to 52 s.", "r²SCAN+rVV10 single point (10 atoms, 128 k-points): 7 s on 16 vCPUs (AMD EPYC).", "r²SCAN+rVV10 relaxation, 2 runs (10 atoms): 9 s (60 k-points, 5 steps) and 10 s (30 k-points, 6 steps) on 16 vCPUs (AMD EPYC).", "r²SCAN+rVV10 relaxation (10 atoms, 24 k-points, 2 steps): 12 s on 4 vCPUs (AMD EPYC).", "r²SCAN+rVV10 single point with band energies, 2 runs (10 atoms, 72 k-points): 10 s (bands at 27 k-points) and 15 s (bands at 113 k-points) on 16 vCPUs (AMD EPYC).", "Together these used 19 vCPU-minutes."]}}